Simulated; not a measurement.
{"material": "amorphous Tb₂Ti₂O₇ on GaN", "family": "amorphous insulators on GaN and silicon carbide", "design": {"channel": "GaN", "host": "Tb", "guest": "Ti", "share": 0.5, "nitrogen": 0}, "what": "one periodic stack of amorphous Tb₂Ti₂O₇ and GaN(0001), with two interfaces", "formula": "Ga120Tb20Ti20H18N120O79", "method": "Quenched from the melt with the learned potential PET-MAD, and partly relaxed in r²SCAN (our DFT code) with the channel's inner planes held. The barriers use this stack's line-up, HSE06 edges for the channel, and dielectric-dependent PBE0 edges for the vibrating glass. The channel is two mirrored halves, whose backs are capped with hydrogen and face each other across a gap.", "check_against_measurements": {"summary": "Barriers for holes were compared with 18 photoemission values from three groups, mostly of simple oxides on GaN. A change of insulator within one group's values was 0.63 eV off, against 1.03 eV for predicting no change, but among the metal oxides alone it was hardly better than predicting no change. Barriers for electrons failed the same check (1.6 eV off, no better than no change), and oxynitrides, the interface's own dipole and the other properties are unchecked.", "properties": {"barrier for holes": {"bar": "missed, with an error in a change of 0.63 eV, where 0.5 was allowed and predicting no change gives 1.03", "least_change_taken_as_resolved": "0.65 eV"}}, "failed": {"barrier for electrons": "an error in a change of 1.63 eV, against a bar of 0.50 and 1.60 for predicting no change"}}, "known_limit": "Against 12 measured cases on GaN and SiC, ten of this method's conduction edges were within about 0.8 eV, as often high as low. MgO's was about 3 eV too low, and that of an oxide of Al and Ti 1.5 eV too high. So a change in the barrier for electrons between insulators was no better than predicting none. Where our DFT code holds a lanthanide's 4f shell in the core, it uses pslibrary's PAW files with an added f projector. That projector was set by agreement with VASP, so a repeat in VASP isn't wholly independent.", "caveats": ["The learned potential treated Tb as Y. DFT has Tb with its 4f shell in the core, so the edges leave out any 4f levels.", "By our own rule, a cell is partly crystallised if its cations' strongest Bragg peak is over half a perfect crystal's. Glassy ones have 0.15 to 0.4 of it, and some lie between.", "The hybrid's gaps of these glasses can miss those of real films by about 2 eV either way. Silica's is 9.9 eV against a measured 8.9 (Afanas'ev and Stesmans, 2000), and MgO's barriers on GaN are 2.3 eV for holes and 0.1 for electrons, against a measured 1.2 and 2.8 (Supardan and colleagues, 2019)."], "against_photoemission": "This very pair wasn't compared. In the check's TiO₂ on GaN, the insulator's conduction edge over the channel's valence edge is 0.53 eV above one group's measured value, and the barrier for holes is 0.34 eV above one group's measured value. This design may miss by another amount.", "quench_ps": 13.8, "partly_crystallised": false, "strongest_bragg_peak_of_the_cations": 0.295, "barriers_ev": {"electrons": 1.194, "holes": 0.88}, "r2scan_gap_at_one_k_point_ev": 2.237, "largest_force_left_ev_angstrom": 0.082, "structure_from_learned_potential": {"lattice_angstrom": [[9.567, 5.524, 0.0], [-9.567, 5.524, 0.0], [0.0, 0.0, 45.288]], "sites_fractional": [["Ga", 0.9998, 0.5014, 0.6124], ["Ga", 0.1629, 0.8352, 0.6199], ["Ga", 0.9965, 0.0003, 0.6193], ["Ga", 0.1692, 0.3355, 0.6202], ["Ga", 0.3352, 0.6664, 0.6212], ["Ga", 0.3336, 0.1677, 0.612], ["Ga", 0.5003, 0.5001, 0.6214], ["Ga", 0.6659, 0.8356, 0.6207], ["Ga", 0.5, 0.0028, 0.62], ["Ga", 0.6691, 0.3377, 0.6203], ["Ga", 0.8342, 0.6718, 0.6227], ["Ga", 0.8311, 0.1683, 0.6219], ["N", 0.1685, 0.6694, 0.6058], ["N", 0.3309, 0.999, 0.6047], ["N", 0.1657, 0.1675, 0.6049], ["N", 0.3347, 0.5013, 0.6057], ["N", 0.498, 0.8346, 0.6059], ["N", 0.5017, 0.3348, 0.605], ["N", 0.6665, 0.6677, 0.6066], ["N", 0.8313, 0.0035, 0.6057], ["N", 0.6672, 0.1699, 0.6057], ["N", 0.8345, 0.5056, 0.6054], ["N", 0.9979, 0.8344, 0.6053], ["N", 0.0001, 0.3333, 0.6056], ["Ga", 0.169, 0.6685, 0.5618], ["Ga", 0.3334, 0.9985, 0.5614], ["Ga", 0.1649, 0.1665, 0.5614], ["Ga", 0.3341, 0.5005, 0.5628], ["Ga", 0.5002, 0.8333, 0.5628], ["Ga", 0.502, 0.3355, 0.5616], ["Ga", 0.667, 0.6672, 0.5633], ["Ga", 0.8322, 0.0001, 0.5627], ["Ga", 0.6671, 0.167, 0.5628], ["Ga", 0.8319, 0.5013, 0.5618], ["Ga", 0.999, 0.8329, 0.5626], ["Ga", 0.9995, 0.3313, 0.5619], ["N", 0.0, 0.5, 0.5481], ["N", 0.1667, 0.8333, 0.5481], ["N", 0.0, 0.0, 0.5481], ["N", 0.1667, 0.3333, 0.5481], ["N", 0.3333, 0.6667, 0.5481], ["N", 0.3333, 0.1667, 0.5481], ["N", 0.5, 0.5, 0.5481], ["N", 0.6667, 0.8333, 0.5481], ["N", 0.5, 0.0, 0.5481], ["N", 0.6667, 0.3333, 0.5481], ["N", 0.8333, 0.6667, 0.5481], ["N", 0.8333, 0.1667, 0.5481], ["Ga", 0.0, 0.5, 0.5048], ["Ga", 0.1667, 0.8333, 0.5048], ["Ga", 0.0, 0.0, 0.5048], ["Ga", 0.1667, 0.3333, 0.5048], ["Ga", 0.3333, 0.6667, 0.5048], ["Ga", 0.3333, 0.1667, 0.5048], ["Ga", 0.5, 0.5, 0.5048], ["Ga", 0.6667, 0.8333, 0.5048], ["Ga", 0.5, 0.0, 0.5048], ["Ga", 0.6667, 0.3333, 0.5048], ["Ga", 0.8333, 0.6667, 0.5048], ["Ga", 0.8333, 0.1667, 0.5048], ["N", 0.1667, 0.6667, 0.4907], ["N", 0.3333, 1.0, 0.4907], ["N", 0.1667, 0.1667, 0.4907], ["N", 0.3333, 0.5, 0.4907], ["N", 0.5, 0.8333, 0.4907], ["N", 0.5, 0.3333, 0.4907], ["N", 0.6667, 0.6667, 0.4907], ["N", 0.8333, 1.0, 0.4907], ["N", 0.6667, 0.1667, 0.4907], ["N", 0.8333, 0.5, 0.4907], ["N", 0.0, 0.8333, 0.4907], ["N", 1.0, 0.3333, 0.4907], ["Ga", 0.1667, 0.6667, 0.4475], ["Ga", 0.3333, 1.0, 0.4475], ["Ga", 0.1667, 0.1667, 0.4475], ["Ga", 0.3333, 0.5, 0.4475], ["Ga", 0.5, 0.8333, 0.4475], ["Ga", 0.5, 0.3333, 0.4475], ["Ga", 0.6667, 0.6667, 0.4475], ["Ga", 0.8333, 1.0, 0.4475], ["Ga", 0.6667, 0.1667, 0.4475], ["Ga", 0.8333, 0.5, 0.4475], ["Ga", 0.0, 0.8333, 0.4475], ["Ga", 1.0, 0.3333, 0.4475], ["N", 0.0, 0.5, 0.4334], ["N", 0.1667, 0.8333, 0.4334], ["N", 0.0, 0.0, 0.4334], ["N", 0.1667, 0.3333, 0.4334], ["N", 0.3333, 0.6667, 0.4334], ["N", 0.3333, 0.1667, 0.4334], ["N", 0.5, 0.5, 0.4334], ["N", 0.6667, 0.8333, 0.4334], ["N", 0.5, 0.0, 0.4334], ["N", 0.6667, 0.3333, 0.4334], ["N", 0.8333, 0.6667, 0.4334], ["N", 0.8333, 0.1667, 0.4334], ["Ga", 0.0, 0.5, 0.3901], ["Ga", 0.1667, 0.8333, 0.3901], ["Ga", 0.0, 0.0, 0.3901], ["Ga", 0.1667, 0.3333, 0.3901], ["Ga", 0.3333, 0.6667, 0.3901], ["Ga", 0.3333, 0.1667, 0.3901], ["Ga", 0.5, 0.5, 0.3901], ["Ga", 0.6667, 0.8333, 0.3901], ["Ga", 0.5, 0.0, 0.3901], ["Ga", 0.6667, 0.3333, 0.3901], ["Ga", 0.8333, 0.6667, 0.3901], ["Ga", 0.8333, 0.1667, 0.3901], ["N", 0.1667, 0.6667, 0.376], ["N", 0.3333, 1.0, 0.376], ["N", 0.1667, 0.1667, 0.376], ["N", 0.3333, 0.5, 0.376], ["N", 0.5, 0.8333, 0.376], ["N", 0.5, 0.3333, 0.376], ["N", 0.6667, 0.6667, 0.376], ["N", 0.8333, 1.0, 0.376], ["N", 0.6667, 0.1667, 0.376], ["N", 0.8333, 0.5, 0.376], ["N", 0.0, 0.8333, 0.376], ["N", 1.0, 0.3333, 0.376], ["H", 0.3333, 1.0, 0.3535], ["H", 0.1667, 0.1667, 0.3535], ["H", 0.3333, 0.5, 0.3535], ["H", 0.5, 0.8333, 0.3535], ["H", 0.6667, 0.6667, 0.3535], ["H", 0.6667, 0.1667, 0.3535], ["H", 0.8333, 0.5, 0.3535], ["H", 0.0, 0.8333, 0.3535], ["H", 1.0, 0.3333, 0.3535], ["Ga", 0.0038, 0.5025, 0.9983], ["Ga", 0.1669, 0.8314, 0.0003], ["Ga", 0.001, 0.0047, 0.9997], ["Ga", 0.1664, 0.3355, 0.9999], ["Ga", 0.3447, 0.6714, 0.9989], ["Ga", 0.3335, 0.1642, 0.0016], ["Ga", 0.5001, 0.4989, 0.0009], ["Ga", 0.6748, 0.8336, 0.0002], ["Ga", 0.4966, 0.9984, 0.9995], ["Ga", 0.6656, 0.3325, 0.9976], ["Ga", 0.8364, 0.6678, 0.9996], ["Ga", 0.823, 0.1603, 0.0018], ["N", 0.1722, 0.6655, 0.0136], ["N", 0.3314, 0.9971, 0.0149], ["N", 0.1678, 0.169, 0.0138], ["N", 0.3342, 0.5001, 0.0143], ["N", 0.5081, 0.8375, 0.0137], ["N", 0.5017, 0.3327, 0.0142], ["N", 0.6683, 0.6629, 0.0145], ["N", 0.8353, 0.001, 0.0154], ["N", 0.6602, 0.1677, 0.0142], ["N", 0.8338, 0.4985, 0.0122], ["N", 0.0009, 0.8363, 0.014], ["N", 0.9946, 0.3317, 0.0133], ["Ga", 0.1677, 0.6663, 0.0568], ["Ga", 0.3333, 0.9993, 0.0575], ["Ga", 0.1665, 0.1669, 0.0572], ["Ga", 0.3335, 0.5002, 0.0572], ["Ga", 0.5012, 0.834, 0.0569], ["Ga", 0.501, 0.3335, 0.0572], ["Ga", 0.6671, 0.6662, 0.0574], ["Ga", 0.8337, 0.9998, 0.0578], ["Ga", 0.6653, 0.1671, 0.0572], ["Ga", 0.8332, 0.4994, 0.0564], ["Ga", 0.0002, 0.834, 0.0571], ["Ga", 0.9993, 0.3335, 0.0568], ["N", 0.0, 0.5, 0.0715], ["N", 0.1667, 0.8333, 0.0715], ["N", 0.0, 0.0, 0.0715], ["N", 0.1667, 0.3333, 0.0715], ["N", 0.3333, 0.6667, 0.0715], ["N", 0.3333, 0.1667, 0.0715], ["N", 0.5, 0.5, 0.0715], ["N", 0.6667, 0.8333, 0.0715], ["N", 0.5, 0.0, 0.0715], ["N", 0.6667, 0.3333, 0.0715], ["N", 0.8333, 0.6667, 0.0715], ["N", 0.8333, 0.1667, 0.0715], ["Ga", 0.0, 0.5, 0.1147], ["Ga", 0.1667, 0.8333, 0.1147], ["Ga", 0.0, 0.0, 0.1147], ["Ga", 0.1667, 0.3333, 0.1147], ["Ga", 0.3333, 0.6667, 0.1147], ["Ga", 0.3333, 0.1667, 0.1147], ["Ga", 0.5, 0.5, 0.1147], ["Ga", 0.6667, 0.8333, 0.1147], ["Ga", 0.5, 0.0, 0.1147], ["Ga", 0.6667, 0.3333, 0.1147], ["Ga", 0.8333, 0.6667, 0.1147], ["Ga", 0.8333, 0.1667, 0.1147], ["N", 0.1667, 0.6667, 0.1288], ["N", 0.3333, 1.0, 0.1288], ["N", 0.1667, 0.1667, 0.1288], ["N", 0.3333, 0.5, 0.1288], ["N", 0.5, 0.8333, 0.1288], ["N", 0.5, 0.3333, 0.1288], ["N", 0.6667, 0.6667, 0.1288], ["N", 0.8333, 1.0, 0.1288], ["N", 0.6667, 0.1667, 0.1288], ["N", 0.8333, 0.5, 0.1288], ["N", 0.0, 0.8333, 0.1288], ["N", 1.0, 0.3333, 0.1288], ["Ga", 0.1667, 0.6667, 0.172], ["Ga", 0.3333, 1.0, 0.172], ["Ga", 0.1667, 0.1667, 0.172], ["Ga", 0.3333, 0.5, 0.172], ["Ga", 0.5, 0.8333, 0.172], ["Ga", 0.5, 0.3333, 0.172], ["Ga", 0.6667, 0.6667, 0.172], ["Ga", 0.8333, 1.0, 0.172], ["Ga", 0.6667, 0.1667, 0.172], ["Ga", 0.8333, 0.5, 0.172], ["Ga", 0.0, 0.8333, 0.172], ["Ga", 1.0, 0.3333, 0.172], ["N", 0.0, 0.5, 0.1862], ["N", 0.1667, 0.8333, 0.1862], ["N", 0.0, 0.0, 0.1862], ["N", 0.1667, 0.3333, 0.1862], ["N", 0.3333, 0.6667, 0.1862], ["N", 0.3333, 0.1667, 0.1862], ["N", 0.5, 0.5, 0.1862], ["N", 0.6667, 0.8333, 0.1862], ["N", 0.5, 0.0, 0.1862], ["N", 0.6667, 0.3333, 0.1862], ["N", 0.8333, 0.6667, 0.1862], ["N", 0.8333, 0.1667, 0.1862], ["Ga", 0.0, 0.5, 0.2294], ["Ga", 0.1667, 0.8333, 0.2294], ["Ga", 0.0, 0.0, 0.2294], ["Ga", 0.1667, 0.3333, 0.2294], ["Ga", 0.3333, 0.6667, 0.2294], ["Ga", 0.3333, 0.1667, 0.2294], ["Ga", 0.5, 0.5, 0.2294], ["Ga", 0.6667, 0.8333, 0.2294], ["Ga", 0.5, 0.0, 0.2294], ["Ga", 0.6667, 0.3333, 0.2294], ["Ga", 0.8333, 0.6667, 0.2294], ["Ga", 0.8333, 0.1667, 0.2294], ["N", 0.1667, 0.6667, 0.2435], ["N", 0.3333, 1.0, 0.2435], ["N", 0.1667, 0.1667, 0.2435], ["N", 0.3333, 0.5, 0.2435], ["N", 0.5, 0.8333, 0.2435], ["N", 0.5, 0.3333, 0.2435], ["N", 0.6667, 0.6667, 0.2435], ["N", 0.8333, 1.0, 0.2435], ["N", 0.6667, 0.1667, 0.2435], ["N", 0.8333, 0.5, 0.2435], ["N", 0.0, 0.8333, 0.2435], ["N", 1.0, 0.3333, 0.2435], ["H", 0.3333, 1.0, 0.2661], ["H", 0.1667, 0.1667, 0.2661], ["H", 0.3333, 0.5, 0.2661], ["H", 0.5, 0.8333, 0.2661], ["H", 0.6667, 0.6667, 0.2661], ["H", 0.6667, 0.1667, 0.2661], ["H", 0.8333, 0.5, 0.2661], ["H", 0.0, 0.8333, 0.2661], ["H", 1.0, 0.3333, 0.2661], ["O", 0.167, 0.3255, 0.66], ["Tb", 0.9748, 0.0547, 0.8103], ["Ti", 0.4677, 0.0598, 0.8611], ["O", 0.6675, 0.139, 0.7368], ["O", 0.6582, 0.5373, 0.7494], ["O", 0.8098, 0.9837, 0.7138], ["O", 0.0503, 0.4833, 0.7696], ["O", 0.9005, 0.9258, 0.7713], ["O", 0.9115, 0.572, 0.9008], ["O", 0.5215, 0.893, 0.7119], ["O", 0.5555, 0.64, 0.7075], ["Ti", 0.7404, 0.3625, 0.829], ["O", 0.0092, 0.7663, 0.85], ["Ti", 0.5801, 0.5056, 0.8158], ["O", 0.7318, 0.9694, 0.812], ["O", 0.9863, 0.0174, 0.9584], ["O", 0.7853, 0.1875, 0.9078], ["O", 0.3121, 0.205, 0.9071], ["O", 0.767, 0.765, 0.9085], ["Ti", 0.4857, 0.3273, 0.9418], ["Tb", 0.9958, 0.1654, 0.6879], ["O", 0.9576, 0.1985, 0.7763], ["O", 0.1664, 0.8253, 0.9602], ["O", 0.161, 0.8367, 0.6601], ["Tb", 0.7657, 0.0264, 0.871], ["Ti", 0.6445, 0.8374, 0.6996], ["O", 0.2378, 0.9011, 0.7818], ["Ti", 0.315, 0.4945, 0.8283], ["O", 0.1676, 0.3818, 0.8054], ["Ti", 0.0731, 0.2994, 0.8695], ["O", 0.0217, 0.5321, 0.9569], ["O", 0.6153, 0.9136, 0.9129], ["O", 0.4373, 0.4743, 0.7895], ["Ti", 0.5119, 0.5834, 0.7501], ["O", 0.9423, 0.2162, 0.8396], ["O", 0.8409, 0.6805, 0.6629], ["Tb", 0.2742, 0.7083, 0.7762], ["Ti", 0.6287, 0.0596, 0.9321], ["O", 0.7752, 0.1218, 0.9623], ["O", 0.1413, 0.0022, 0.8199], ["O", 0.8472, 0.437, 0.7192], ["O", 0.5223, 0.1159, 0.9061], ["O", 0.6263, 0.7867, 0.8616], ["O", 0.0485, 0.3863, 0.9015], ["Tb", 0.676, 0.3412, 0.7549], ["O", 0.3889, 0.6743, 0.9594], ["O", 0.7173, 0.811, 0.9618], ["O", 0.9315, 0.7005, 0.7859], ["O", 0.6462, 0.3279, 0.9546], ["Ti", 0.8206, 0.742, 0.7606], ["O", 0.8796, 0.6884, 0.9584], ["Tb", 0.674, 0.5162, 0.6919], ["O", 0.172, 0.1084, 0.7091], ["Ti", 0.0769, 0.7991, 0.8108], ["Ti", 0.3841, 0.3686, 0.8859], ["O", 0.0892, 0.3691, 0.7164], ["O", 0.218, 0.266, 0.8591], ["O", 0.3382, 0.5772, 0.7486], ["Ti", 0.0281, 0.4931, 0.7286], ["O", 0.3505, 0.1669, 0.9609], ["O", 0.9328, 0.4471, 0.8339], ["Tb", 0.7942, 0.7175, 0.8625], ["Ti", 0.4809, 0.0141, 0.7444], ["Ti", 0.3085, 0.0803, 0.7946], ["O", 0.6337, 0.3887, 0.7994], ["O", 0.399, 0.6744, 0.8134], ["O", 0.9921, 0.0038, 0.6593], ["O", 0.1838, 0.7038, 0.9108], ["O", 0.4587, 0.4741, 0.8482], ["O", 0.8343, 0.1856, 0.6623], ["O", 0.5356, 0.2793, 0.7126], ["O", 0.4864, 0.0176, 0.6597], ["O", 0.0473, 0.8738, 0.915], ["O", 0.4205, 0.1297, 0.8283], ["O", 0.6568, 0.8444, 0.6609], ["Tb", 0.0879, 0.6249, 0.8652], ["O", 0.2411, 0.1697, 0.7691], ["Tb", 0.2105, 0.5327, 0.9327], ["O", 0.1585, 0.6704, 0.7211], ["O", 0.1467, 0.3473, 0.9601], ["Tb", 0.3023, 0.9873, 0.928], ["Tb", 0.1967, 0.3435, 0.7588], ["O", 0.3667, 0.3711, 0.7273], ["Ti", 0.8879, 0.8406, 0.9394], ["O", 0.7813, 0.2793, 0.7934], ["Tb", 0.6519, 0.1848, 0.6859], ["Tb", 0.5581, 0.6963, 0.9287], ["Ti", 0.3383, 0.1842, 0.7286], ["Tb", 0.0192, 0.8666, 0.6887], ["O", 0.5599, 0.4081, 0.9037], ["O", 0.4914, 0.4756, 0.661], ["O", 0.5031, 0.4821, 0.9596], ["Ti", 0.9641, 0.3429, 0.8009], ["O", 0.5243, 0.9419, 0.8481], ["O", 0.2908, 0.9628, 0.8766], ["O", 0.6857, 0.3615, 0.6598], ["O", 0.3682, 0.4975, 0.9067], ["O", 0.6695, 0.2289, 0.8577], ["Ti", 0.5774, 0.8183, 0.8268], ["Tb", 0.3231, 0.8293, 0.6864], ["Tb", 0.1197, 0.0191, 0.8732], ["O", 0.4784, 0.9927, 0.9588], ["O", 0.7124, 0.4929, 0.8493], ["Tb", 0.3312, 0.487, 0.6881], ["O", 0.8749, 0.7451, 0.7237], ["O", 0.9958, 0.1297, 0.8925], ["Ti", 0.0303, 0.6768, 0.9332], ["O", 0.325, 0.6562, 0.6618], ["O", 0.2059, 0.5035, 0.8568], ["O", 0.6856, 0.6907, 0.8147], ["O", 0.4589, 0.1527, 0.7646], ["O", 0.4891, 0.9007, 0.7715], ["Tb", 0.9659, 0.1958, 0.9355], ["O", 0.1627, 0.6995, 0.8183], ["Tb", 0.7439, 0.0016, 0.7617], ["O", 0.3402, 0.9947, 0.7188], ["O", 0.6424, 0.7628, 0.7581], ["O", 0.9079, 0.9449, 0.853], ["Tb", 0.7323, 0.3564, 0.9003]]}, "structure_after_r2scan": {"lattice_angstrom": [[9.567, 5.524, 0.0], [-9.567, 5.524, 0.0], [0.0, 0.0, 45.288]], "sites_fractional": [["Ga", 0.9993, 0.4999, 0.6128], ["Ga", 0.1623, 0.8332, 0.6197], ["Ga", 0.9959, 0.9976, 0.6193], ["Ga", 0.1685, 0.333, 0.6203], ["Ga", 0.3347, 0.6633, 0.621], ["Ga", 0.3331, 0.1664, 0.6126], ["Ga", 0.4998, 0.4978, 0.6217], ["Ga", 0.6648, 0.8332, 0.62], ["Ga", 0.499, 0.0002, 0.62], ["Ga", 0.6685, 0.3354, 0.6205], ["Ga", 0.8333, 0.6696, 0.6227], ["Ga", 0.8307, 0.1659, 0.6216], ["N", 0.1683, 0.6675, 0.6057], ["N", 0.3306, 0.9979, 0.6048], ["N", 0.1649, 0.1652, 0.6049], ["N", 0.3342, 0.4984, 0.6056], ["N", 0.497, 0.8324, 0.6057], ["N", 0.5013, 0.3331, 0.6051], ["N", 0.6658, 0.6655, 0.6065], ["N", 0.831, 0.0013, 0.6055], ["N", 0.6667, 0.1678, 0.6058], ["N", 0.8338, 0.5035, 0.6054], ["N", 0.9973, 0.8321, 0.6052], ["N", 0.9997, 0.332, 0.6057], ["Ga", 0.1689, 0.6683, 0.562], ["Ga", 0.3334, 0.9985, 0.5616], ["Ga", 0.1649, 0.1663, 0.5616], ["Ga", 0.3342, 0.5002, 0.5629], ["Ga", 0.5, 0.8331, 0.5628], ["Ga", 0.5018, 0.3353, 0.5618], ["Ga", 0.6668, 0.6667, 0.5634], ["Ga", 0.8323, 1.0, 0.5627], ["Ga", 0.667, 0.1668, 0.5629], ["Ga", 0.8319, 0.5012, 0.562], ["Ga", 0.9988, 0.8326, 0.5626], ["Ga", 0.9996, 0.3312, 0.562], ["N", 0.0, 0.5, 0.5481], ["N", 0.1667, 0.8333, 0.5481], ["N", 0.0, 0.0, 0.5481], ["N", 0.1667, 0.3333, 0.5481], ["N", 0.3333, 0.6667, 0.5481], ["N", 0.3333, 0.1667, 0.5481], ["N", 0.5, 0.5, 0.5481], ["N", 0.6667, 0.8333, 0.5481], ["N", 0.5, 0.0, 0.5481], ["N", 0.6667, 0.3333, 0.5481], ["N", 0.8333, 0.6667, 0.5481], ["N", 0.8333, 0.1667, 0.5481], ["Ga", 0.0, 0.5, 0.5048], ["Ga", 0.1667, 0.8333, 0.5048], ["Ga", 0.0, 0.0, 0.5048], ["Ga", 0.1667, 0.3333, 0.5048], ["Ga", 0.3333, 0.6667, 0.5048], ["Ga", 0.3333, 0.1667, 0.5048], ["Ga", 0.5, 0.5, 0.5048], ["Ga", 0.6667, 0.8333, 0.5048], ["Ga", 0.5, 0.0, 0.5048], ["Ga", 0.6667, 0.3333, 0.5048], ["Ga", 0.8333, 0.6667, 0.5048], ["Ga", 0.8333, 0.1667, 0.5048], ["N", 0.1667, 0.6667, 0.4907], ["N", 0.3333, 1.0, 0.4907], ["N", 0.1667, 0.1667, 0.4907], ["N", 0.3333, 0.5, 0.4907], ["N", 0.5, 0.8333, 0.4907], ["N", 0.5, 0.3333, 0.4907], ["N", 0.6667, 0.6667, 0.4907], ["N", 0.8333, 1.0, 0.4907], ["N", 0.6667, 0.1667, 0.4907], ["N", 0.8333, 0.5, 0.4907], ["N", 0.0, 0.8333, 0.4907], ["N", 1.0, 0.3333, 0.4907], ["Ga", 0.1667, 0.6667, 0.4475], ["Ga", 0.3333, 1.0, 0.4475], ["Ga", 0.1667, 0.1667, 0.4475], ["Ga", 0.3333, 0.5, 0.4475], ["Ga", 0.5, 0.8333, 0.4475], ["Ga", 0.5, 0.3333, 0.4475], ["Ga", 0.6667, 0.6667, 0.4475], ["Ga", 0.8333, 1.0, 0.4475], ["Ga", 0.6667, 0.1667, 0.4475], ["Ga", 0.8333, 0.5, 0.4475], ["Ga", 0.0, 0.8333, 0.4475], ["Ga", 1.0, 0.3333, 0.4475], ["N", 0.0, 0.5, 0.4334], ["N", 0.1667, 0.8333, 0.4334], ["N", 0.0, 0.0, 0.4334], ["N", 0.1667, 0.3333, 0.4334], ["N", 0.3333, 0.6667, 0.4334], ["N", 0.3333, 0.1667, 0.4334], ["N", 0.5, 0.5, 0.4334], ["N", 0.6667, 0.8333, 0.4334], ["N", 0.5, 0.0, 0.4334], ["N", 0.6667, 0.3333, 0.4334], ["N", 0.8333, 0.6667, 0.4334], ["N", 0.8333, 0.1667, 0.4334], ["Ga", 0.0, 0.5, 0.3901], ["Ga", 0.1667, 0.8333, 0.3901], ["Ga", 0.0, 0.0, 0.3901], ["Ga", 0.1667, 0.3333, 0.3901], ["Ga", 0.3333, 0.6667, 0.3901], ["Ga", 0.3333, 0.1667, 0.3901], ["Ga", 0.5, 0.5, 0.3901], ["Ga", 0.6667, 0.8333, 0.3901], ["Ga", 0.5, 0.0, 0.3901], ["Ga", 0.6667, 0.3333, 0.3901], ["Ga", 0.8333, 0.6667, 0.3901], ["Ga", 0.8333, 0.1667, 0.3901], ["N", 0.1667, 0.6667, 0.376], ["N", 0.3333, 1.0, 0.376], ["N", 0.1667, 0.1667, 0.376], ["N", 0.3333, 0.5, 0.376], ["N", 0.5, 0.8333, 0.376], ["N", 0.5, 0.3333, 0.376], ["N", 0.6667, 0.6667, 0.376], ["N", 0.8333, 1.0, 0.376], ["N", 0.6667, 0.1667, 0.376], ["N", 0.8333, 0.5, 0.376], ["N", 0.0, 0.8333, 0.376], ["N", 1.0, 0.3333, 0.376], ["H", 0.3333, 1.0, 0.3535], ["H", 0.1667, 0.1667, 0.3535], ["H", 0.3333, 0.5, 0.3535], ["H", 0.5, 0.8333, 0.3535], ["H", 0.6667, 0.6667, 0.3535], ["H", 0.6667, 0.1667, 0.3535], ["H", 0.8333, 0.5, 0.3535], ["H", 0.0, 0.8333, 0.3535], ["H", 1.0, 0.3333, 0.3535], ["Ga", 0.0041, 0.5031, 0.9985], ["Ga", 0.167, 0.8317, 0.0001], ["Ga", 0.0009, 0.0039, 0.9997], ["Ga", 0.1653, 0.3351, 0.0001], ["Ga", 0.3439, 0.6715, 0.9986], ["Ga", 0.3342, 0.166, 0.001], ["Ga", 0.5019, 0.5024, 0.0017], ["Ga", 0.6748, 0.8346, 0.9999], ["Ga", 0.4972, 0.9994, 0.9992], ["Ga", 0.6688, 0.3338, 0.9992], ["Ga", 0.8368, 0.668, 0.0004], ["Ga", 0.8232, 0.1605, 0.0016], ["N", 0.1728, 0.6665, 0.0136], ["N", 0.332, 0.9989, 0.0145], ["N", 0.1683, 0.169, 0.0137], ["N", 0.334, 0.5004, 0.0142], ["N", 0.5079, 0.8379, 0.0135], ["N", 0.5026, 0.3342, 0.0142], ["N", 0.6701, 0.6657, 0.0149], ["N", 0.8358, 0.0014, 0.0153], ["N", 0.6608, 0.1671, 0.0146], ["N", 0.8359, 0.5001, 0.0131], ["N", 0.0016, 0.8367, 0.0142], ["N", 0.9943, 0.3319, 0.0135], ["Ga", 0.1678, 0.6665, 0.0567], ["Ga", 0.3332, 0.9996, 0.0573], ["Ga", 0.1666, 0.1669, 0.057], ["Ga", 0.3332, 0.5003, 0.0572], ["Ga", 0.5012, 0.8341, 0.0567], ["Ga", 0.5007, 0.3334, 0.0573], ["Ga", 0.6675, 0.6669, 0.0576], ["Ga", 0.8337, 0.9999, 0.0577], ["Ga", 0.6653, 0.1667, 0.0574], ["Ga", 0.8338, 0.4998, 0.0568], ["Ga", 0.0005, 0.8343, 0.0571], ["Ga", 0.999, 0.3335, 0.0568], ["N", 0.0, 0.5, 0.0715], ["N", 0.1667, 0.8333, 0.0715], ["N", 0.0, 0.0, 0.0715], ["N", 0.1667, 0.3333, 0.0715], ["N", 0.3333, 0.6667, 0.0715], ["N", 0.3333, 0.1667, 0.0715], ["N", 0.5, 0.5, 0.0715], ["N", 0.6667, 0.8333, 0.0715], ["N", 0.5, 0.0, 0.0715], ["N", 0.6667, 0.3333, 0.0715], ["N", 0.8333, 0.6667, 0.0715], ["N", 0.8333, 0.1667, 0.0715], ["Ga", 0.0, 0.5, 0.1147], ["Ga", 0.1667, 0.8333, 0.1147], ["Ga", 0.0, 0.0, 0.1147], ["Ga", 0.1667, 0.3333, 0.1147], ["Ga", 0.3333, 0.6667, 0.1147], ["Ga", 0.3333, 0.1667, 0.1147], ["Ga", 0.5, 0.5, 0.1147], ["Ga", 0.6667, 0.8333, 0.1147], ["Ga", 0.5, 0.0, 0.1147], ["Ga", 0.6667, 0.3333, 0.1147], ["Ga", 0.8333, 0.6667, 0.1147], ["Ga", 0.8333, 0.1667, 0.1147], ["N", 0.1667, 0.6667, 0.1288], ["N", 0.3333, 1.0, 0.1288], ["N", 0.1667, 0.1667, 0.1288], ["N", 0.3333, 0.5, 0.1288], ["N", 0.5, 0.8333, 0.1288], ["N", 0.5, 0.3333, 0.1288], ["N", 0.6667, 0.6667, 0.1288], ["N", 0.8333, 1.0, 0.1288], ["N", 0.6667, 0.1667, 0.1288], ["N", 0.8333, 0.5, 0.1288], ["N", 0.0, 0.8333, 0.1288], ["N", 1.0, 0.3333, 0.1288], ["Ga", 0.1667, 0.6667, 0.172], ["Ga", 0.3333, 1.0, 0.172], ["Ga", 0.1667, 0.1667, 0.172], ["Ga", 0.3333, 0.5, 0.172], ["Ga", 0.5, 0.8333, 0.172], ["Ga", 0.5, 0.3333, 0.172], ["Ga", 0.6667, 0.6667, 0.172], ["Ga", 0.8333, 1.0, 0.172], ["Ga", 0.6667, 0.1667, 0.172], ["Ga", 0.8333, 0.5, 0.172], ["Ga", 0.0, 0.8333, 0.172], ["Ga", 1.0, 0.3333, 0.172], ["N", 0.0, 0.5, 0.1862], ["N", 0.1667, 0.8333, 0.1862], ["N", 0.0, 0.0, 0.1862], ["N", 0.1667, 0.3333, 0.1862], ["N", 0.3333, 0.6667, 0.1862], ["N", 0.3333, 0.1667, 0.1862], ["N", 0.5, 0.5, 0.1862], ["N", 0.6667, 0.8333, 0.1862], ["N", 0.5, 0.0, 0.1862], ["N", 0.6667, 0.3333, 0.1862], ["N", 0.8333, 0.6667, 0.1862], ["N", 0.8333, 0.1667, 0.1862], ["Ga", 0.0, 0.5, 0.2294], ["Ga", 0.1667, 0.8333, 0.2294], ["Ga", 0.0, 0.0, 0.2294], ["Ga", 0.1667, 0.3333, 0.2294], ["Ga", 0.3333, 0.6667, 0.2294], ["Ga", 0.3333, 0.1667, 0.2294], ["Ga", 0.5, 0.5, 0.2294], ["Ga", 0.6667, 0.8333, 0.2294], ["Ga", 0.5, 0.0, 0.2294], ["Ga", 0.6667, 0.3333, 0.2294], ["Ga", 0.8333, 0.6667, 0.2294], ["Ga", 0.8333, 0.1667, 0.2294], ["N", 0.1667, 0.6667, 0.2435], ["N", 0.3333, 1.0, 0.2435], ["N", 0.1667, 0.1667, 0.2435], ["N", 0.3333, 0.5, 0.2435], ["N", 0.5, 0.8333, 0.2435], ["N", 0.5, 0.3333, 0.2435], ["N", 0.6667, 0.6667, 0.2435], ["N", 0.8333, 1.0, 0.2435], ["N", 0.6667, 0.1667, 0.2435], ["N", 0.8333, 0.5, 0.2435], ["N", 0.0, 0.8333, 0.2435], ["N", 1.0, 0.3333, 0.2435], ["H", 0.3333, 1.0, 0.2661], ["H", 0.1667, 0.1667, 0.2661], ["H", 0.3333, 0.5, 0.2661], ["H", 0.5, 0.8333, 0.2661], ["H", 0.6667, 0.6667, 0.2661], ["H", 0.6667, 0.1667, 0.2661], ["H", 0.8333, 0.5, 0.2661], ["H", 0.0, 0.8333, 0.2661], ["H", 1.0, 0.3333, 0.2661], ["O", 0.1652, 0.3189, 0.66], ["Tb", 0.9674, 0.0368, 0.8106], ["Ti", 0.4613, 0.0406, 0.861], ["O", 0.6639, 0.1246, 0.7367], ["O", 0.6573, 0.5234, 0.7484], ["O", 0.8048, 0.9679, 0.7138], ["O", 0.0425, 0.47, 0.7686], ["O", 0.8951, 0.9095, 0.771], ["O", 0.9057, 0.5686, 0.9009], ["O", 0.5181, 0.881, 0.7117], ["O", 0.5559, 0.6335, 0.7082], ["Ti", 0.7368, 0.3413, 0.8286], ["O", 0.005, 0.7555, 0.8494], ["Ti", 0.5748, 0.4868, 0.8173], ["O", 0.7253, 0.9505, 0.8131], ["O", 0.9856, 0.013, 0.9585], ["O", 0.7821, 0.1822, 0.9077], ["O", 0.2854, 0.1745, 0.9028], ["O", 0.7615, 0.7511, 0.9097], ["Ti", 0.5032, 0.3407, 0.9447], ["Tb", 0.9927, 0.1572, 0.6881], ["O", 0.9546, 0.1837, 0.7761], ["O", 0.165, 0.8262, 0.96], ["O", 0.16, 0.8325, 0.6598], ["Tb", 0.7572, 0.0206, 0.8694], ["Ti", 0.6402, 0.8267, 0.6986], ["O", 0.2366, 0.8862, 0.7819], ["Ti", 0.3079, 0.4748, 0.8298], ["O", 0.1658, 0.3818, 0.8043], ["Ti", 0.0659, 0.2897, 0.8687], ["O", 0.0211, 0.5311, 0.9574], ["O", 0.6141, 0.9107, 0.9128], ["O", 0.4381, 0.4587, 0.7901], ["Ti", 0.5088, 0.566, 0.7508], ["O", 0.9396, 0.2038, 0.8381], ["O", 0.8407, 0.6764, 0.6629], ["Tb", 0.2743, 0.6914, 0.7778], ["Ti", 0.6275, 0.0572, 0.9316], ["O", 0.773, 0.1181, 0.9623], ["O", 0.138, 0.9881, 0.8194], ["O", 0.8445, 0.4207, 0.718], ["O", 0.519, 0.1081, 0.9048], ["O", 0.6196, 0.7699, 0.8643], ["O", 0.0405, 0.3808, 0.9003], ["Tb", 0.6762, 0.3287, 0.7548], ["O", 0.3844, 0.6716, 0.9591], ["O", 0.7134, 0.8113, 0.9615], ["O", 0.9266, 0.6844, 0.7857], ["O", 0.6552, 0.3326, 0.9568], ["Ti", 0.8172, 0.7257, 0.7601], ["O", 0.8765, 0.6848, 0.9595], ["Tb", 0.6752, 0.5107, 0.6926], ["O", 0.1686, 0.1008, 0.7093], ["Ti", 0.0728, 0.7847, 0.8103], ["Ti", 0.3712, 0.3472, 0.8863], ["O", 0.0902, 0.3592, 0.7164], ["O", 0.2133, 0.264, 0.8564], ["O", 0.336, 0.5617, 0.749], ["Ti", 0.0258, 0.4811, 0.7279], ["O", 0.3552, 0.1782, 0.96], ["O", 0.9286, 0.431, 0.8336], ["Tb", 0.7906, 0.7002, 0.8642], ["Ti", 0.4769, 0.0016, 0.7443], ["Ti", 0.306, 0.0653, 0.7947], ["O", 0.6392, 0.3816, 0.7996], ["O", 0.3978, 0.6575, 0.8146], ["O", 0.9915, 0.9977, 0.6591], ["O", 0.178, 0.6963, 0.911], ["O", 0.4567, 0.4574, 0.8498], ["O", 0.8335, 0.1784, 0.662], ["O", 0.5332, 0.267, 0.7128], ["O", 0.4847, 0.0095, 0.6596], ["O", 0.0396, 0.863, 0.9149], ["O", 0.4177, 0.117, 0.8284], ["O", 0.6537, 0.8371, 0.66], ["Tb", 0.0826, 0.6132, 0.8655], ["O", 0.2401, 0.1549, 0.7686], ["Tb", 0.2045, 0.5253, 0.9324], ["O", 0.1562, 0.6573, 0.7196], ["O", 0.1409, 0.3417, 0.9604], ["Tb", 0.3007, 0.9894, 0.9277], ["Tb", 0.1917, 0.3269, 0.7586], ["O", 0.3678, 0.3607, 0.7276], ["Ti", 0.8819, 0.8333, 0.9401], ["O", 0.7762, 0.2605, 0.793], ["Tb", 0.6507, 0.176, 0.6862], ["Tb", 0.5532, 0.6928, 0.9277], ["Ti", 0.3366, 0.1722, 0.7287], ["Tb", 0.0196, 0.8618, 0.6892], ["O", 0.5485, 0.388, 0.9052], ["O", 0.491, 0.4716, 0.6612], ["O", 0.5167, 0.4966, 0.9606], ["Ti", 0.9607, 0.3295, 0.8001], ["O", 0.5164, 0.921, 0.8487], ["O", 0.2855, 0.943, 0.8761], ["O", 0.6841, 0.355, 0.66], ["O", 0.3574, 0.4747, 0.9081], ["O", 0.6708, 0.2024, 0.8563], ["Ti", 0.5752, 0.7949, 0.8285], ["Tb", 0.3192, 0.819, 0.6863], ["Tb", 0.1134, 0.0022, 0.8723], ["O", 0.478, 0.9979, 0.9587], ["O", 0.7074, 0.465, 0.8521], ["Tb", 0.3285, 0.4797, 0.6889], ["O", 0.8718, 0.7296, 0.7232], ["O", 0.9923, 0.1242, 0.8912], ["Ti", 0.0279, 0.6749, 0.9329], ["O", 0.3234, 0.6476, 0.6613], ["O", 0.2048, 0.4973, 0.8572], ["O", 0.6797, 0.6721, 0.8178], ["O", 0.4582, 0.141, 0.7649], ["O", 0.4857, 0.8868, 0.7709], ["Tb", 0.9624, 0.1877, 0.9351], ["O", 0.1567, 0.6842, 0.8184], ["Tb", 0.7365, 0.9842, 0.7622], ["O", 0.3357, 0.9842, 0.7188], ["O", 0.6381, 0.7429, 0.7609], ["O", 0.8988, 0.929, 0.8535], ["Tb", 0.7277, 0.3487, 0.897]]}, "definitions": "The barrier for holes is the channel's valence edge less the insulator's, and that for electrons is the insulator's conduction edge less the channel's. By our own rule, the glass's valence edge passes over one filled level for every 20 anions, which in oxides usually puts it 0.2 to 0.7 eV under the highest, and with nitrogen can put it further. Its conduction edge passes over up to as many empty levels that are spread over fewer than ten atoms.", "run_times": ["r²SCAN and HSE06 on the channel's crystal in our DFT code (4 atoms): 11 s on 16 vCPUs (Intel Xeon).", "melt, quench and vibrations of the glass with PET-MAD, 6 runs (99 atoms): 1,045 to 2,031 s each on 4 vCPUs (AMD EPYC, Intel Xeon).", "r²SCAN relaxation of the glass in our DFT code, 6 runs (99 atoms): 206 to 1,854 s each on 16 vCPUs (Intel Xeon).", "levels of the glass in our DFT code, once with HSE06 and twice with dielectric-dependent PBE0, 6 runs (99 atoms): 380 to 604 s each on 16 vCPUs (Intel Xeon).", "melt and quench of the insulator on the channel with PET-MAD, 10 runs (287 atoms): 563 to 1,709 s each on 16 vCPUs (AMD EPYC, Intel Xeon).", "r²SCAN relaxation of the stack in our DFT code, 10 runs (377 atoms): 482 to 1,513 s each on 16 vCPUs (Intel Xeon)."]}